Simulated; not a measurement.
{"formula": "Sc2TeSe2", "space_group": "Immm", "property": "point defect", "of": {"defect": "Te on Se's site"}, "method": {"name": "HSE06 supercell at one k-point, with the atoms held where r²SCAN+rVV10 left them after a search in PBEsol, and corrected for its size", "program": "VASP 6.6.1, with our DFT code for the band gap and the permittivities, and pydefect 0.10.1 for the correction"}, "notes": ["Charges from +2 to −2 were calculated, in a supercell of 50 atoms whose images lie 11.4 Å apart. There, at one mean-value k-point, away from Γ, VASP relaxed 16 defect structures with PBEsol, and then, with r²SCAN+rVV10, the best at each charge that the defect held. A relaxation stops, often at its first step in the second functional, once it is predicted to gain under 4 meV more in the first or 8 meV in the second, and that gain is counted. One that runs out of steps may have up to 50 meV left. The size correction (after Kumagai and Oba) uses a static permittivity of 17 to 25 by axis.", "An electron that might trap itself beside it wasn't sought. Only the nearest neighbours are listed, so longer bonds may be left out.", "The remaining notes are on the crystal's structure and ground state.", "Without spin–orbit coupling, a narrow gap in r²SCAN+rVV10 of a compound of Sb, Te, Hg or Tl can be too wide as well as too narrow.", "With spin–orbit coupling a gap in r²SCAN+rVV10 is usually too narrow, so it needn't be nearer the real one than the gap without."], "values": {"host_band_gap_eV": 1.34, "stable_charges": [0], "transition_levels": []}, "structure": {"cell": {"a": 3.96, "b": 5.354, "c": 12.522}, "sites": [["Sc", "4i", 0, 0, 0.1687], ["Te", "2b", 0, 0.5, 0.5], ["Se", "4j", 0.5, 0, 0.3142]], "relaxed_in": "r²SCAN+rVV10", "starting_structure": "a calculated one, made by putting other elements into a structure from the Materials Project or the Crystallography Open Database and relaxing it with the learned potential PET-OMat"}, "ground_state": {"method": "r²SCAN+rVV10", "program": "our DFT code", "energy_above_hull_meV_per_atom": 33, "magnetic_order": "none"}, "notes_on_the_results": {"notes": ["VASP then ran HSE06 on two of the defect's structures and on the perfect cell, with the atoms held. Those are the states that were stable in r²SCAN or might become so, and the hybrid hasn't tested any other charge. The valence-band top is the perfect cell's highest level, moved by r²SCAN's step from its k-point to the true top, and the gap of 1.3 eV is HSE06's by our DFT code. These values leave out spin–orbit coupling, which narrows the ground state's gap by 0.15 eV.", "The defect is neutral at every Fermi level, with no level found in the gap. No positive state was found to be stable in the gap (though the crossing (+1/0) lies only 0.31 eV inside the valence band). No negative state was found to be stable in the gap.", "Counting from the valence-band top, the study from r²SCAN+rVV10's energies, in the same gap, has no level in the gap.", "At a charge of 0, it has 4 Sc at 2.81 to 2.91 Å, where Se had 4 Sc at 2.69 Å."], "on_the_method": {"known_error": "This sort of defect wasn't checked systematically, but donors' levels deeper than 0.1 eV were 0.3 eV from measured ones on average, and anion vacancies' 0.5 eV."}}, "run_times": {"this_property": ["Our DFT code, r²SCAN single point, 2 runs (5 atoms): 7 s (72 k-points) and 12 s (320 k-points) on 4 vCPUs (AMD EPYC).", "Our DFT code, r²SCAN single point with band energies, 2 runs (5 atoms, 72 k-points): 8 s (bands at 28 k-points) and 10 s (bands at 78 k-points) on 4 vCPUs (AMD EPYC).", "Our DFT code, HSE06 single point with band energies (5 atoms, 135 k-points, bands at 6 k-points): 76 s on 16 vCPUs (AMD EPYC).", "Our DFT code, r²SCAN single point with band energies (5 atoms, 144 k-points, bands at 4 k-points): 7 s on 4 vCPUs (AMD EPYC).", "Our DFT code, r²SCAN DFPT Γ-point phonons, permittivity and Born charges with their ground state (5 atoms, 135 k-points, further k-points of its own for the field's response): 27 s on 16 vCPUs (AMD EPYC).", "pydefect, finite-size charge corrections, 19 runs: 2 to 4 s each on 4 vCPUs (AMD EPYC), summing to 57 s.", "Its runs, timed or not, include those on the perfect crystal, and the semilocal search for the defect's structures."]}}